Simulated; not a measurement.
{"formula": "MnFeGe", "space_group": "P-62m", "property": "Bader charges", "method": {"name": "r²SCAN, with Bader's analysis of the density", "program": "our DFT code", "known_error": "In our tests on over 100 crystals, our DFT code's and VASP's mean charges of an element differed by 0.01 e in the median, and by about 0.3 e at most, in perchlorates, where our DFT code's match a calculation with all the electrons."}, "notes": ["Sites are numbered by element in the order of the structure's list, and are given only where an element's atoms differ by 0.05 e or more.", "A Bader charge is not an oxidation state: in a salt it's usually smaller, and in an alloy it also counts how the atoms share the space.", "Our own script averages the atoms' charges, and gives any maximum of the density on a bond between two like atoms of a non-metal or metalloid to those atoms.", "Electrons between the atoms, as in an electride, count as an atom's unless the density has a maximum there.", "The remaining notes are on the crystal's structure and ground state.", "r²SCAN puts the magnetic metals Cr, Fe and Co too low in energy beside many of their compounds, so one that has been made can seem unstable, most of all where that element is among its competing phases.", "r²SCAN can give a metal moments that are too large, or that the real one lacks, and can choose the wrong order.", "r²SCAN's large moments on Mn made several metals' volumes over 5% too large in our tests."], "caution": "The crystal's structure or ground state is in some doubt; see the notes after the results.", "values": {"mean_charges_e": {"Mn": 0.6, "Fe": 0.02, "Ge": -0.63}, "charges_of_unlike_sites_e": {"Ge1": -0.59, "Ge2": -0.64}, "mean_basin_volumes_Å3": {"Mn": 11.3, "Fe": 12.3, "Ge": 15.7}}, "structure": {"cell": {"a": 6.561, "c": 3.167}, "sites": [["Mn", "3f", 0.388, 0, 0], ["Fe", "3g", 0.73, 0, 0.5], ["Ge", "1a", 0, 0, 0], ["Ge", "2d", "1/3", "2/3", 0.5]], "relaxed_in": "r²SCAN", "starting_structure": "a calculated one from the Alexandria database"}, "ground_state": {"method": "r²SCAN", "program": "our DFT code", "energy_above_hull_meV_per_atom": 31, "magnetic_order": "ferromagnetic"}, "notes_on_the_results": {"notes": ["The remaining notes are on the crystal's structure and ground state.", "The crystal lies 31 meV per atom above another structure of this formula, one built by analogy with a form of MnNiGe, in space group Pnma."]}, "run_times": {"this_property": ["Our DFT code, r²SCAN single point with Bader charges (9 atoms, 1,024 k-points, spin-polarised): 1.9 min on 4 vCPUs (AMD EPYC)."]}}